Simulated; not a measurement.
{"subject": "SiGe with Sn on 3.7% of the Ge sites (8.7×10²⁰ cm⁻³)", "series": ["Dopants on 3.7% of the Ge sites of SiGe (8.7×10²⁰ cm⁻³)", "Sn on Ge in SiGe"], "host": {"name": "SiGe", "space_group": "F-43m", "conventional_vectors_ang": {"a": [5.547, 0.0, 0.0], "b": [0.0, 5.547, 0.0], "c": [0.0, 0.0, 5.547]}, "about": "Its lattice was relaxed beforehand in our DFT code, with r²SCAN. It's an ordered model of an alloy whose real crystals are usually disordered.", "conduction_edge_at": "0.83 of the way from Γ to X", "valence_edge_at": "Γ"}, "cell": {"about": "One neutral dopant in a periodic cell with the undoped lattice, so the dopants form an ordered array, all of them substitutional, with no pairs, clusters or compensating defects. It doesn't show whether so much can be dissolved, or how much of it would be active in a real sample. In particular, one neutral dopant can't form a negative DX centre by taking another's electron.", "formula": "Ge26Si27Sn", "nearest_dopants_apart_ang": 11.8, "vectors_ang": [[0.0, 8.32, 8.32], [8.32, 0.0, 8.32], [8.32, 8.32, 0.0]]}, "structure": {"method": "r²SCAN in VASP 6.6.1 (our patched build), on a k-mesh of 3×3×3, through Γ, with our own optimiser. PBEsol first relaxed 6 starts with no symmetry in a cell of 64 atoms: the dopant on its site, with its neighbours moved out or in, with a bond broken in either of two ways, and shaken. r²SCAN then relaxed the lowest few there, each with the symmetry that it nearly had, and the best once more with no symmetry and a bond stretched. The lowest, and up to three others that might be lower at this concentration, were then relaxed in this cell. A form with less symmetry is taken only if it's lower by about 0.03 eV. In r²SCAN, a dopant whose valence differs from the replaced atom's began with a moment, and unless one is given lost it, or was lower without it. A hybrid's own relaxation, which wasn't run, might trap a carrier that this leaves free.", "site": "Ge site, beside 4 Si", "point_group": "-43m", "keeps_the_site's_symmetry": true, "dopant's_move_ang": 0.0, "bonds_ang": ["Si 2.522", "Si 2.522", "Si 2.522", "Si 2.522"], "the_replaced_atom's_bonds_ang": ["Si 2.402", "Si 2.402", "Si 2.402", "Si 2.402"], "atoms_near_the_dopant_ang": ["Sn 0.000 0.000 0.000", "Si 1.456 -1.456 -1.456", "Si -1.456 1.456 -1.456", "Si -1.456 -1.456 1.456", "Si 1.456 1.456 1.456", "Ge 2.790 2.790 0.000", "Ge -2.790 -2.790 0.000", "Ge 2.790 0.000 2.790", "Ge 0.000 -2.790 2.790", "Ge -2.790 0.000 -2.790", "Ge 0.000 2.790 -2.790", "Ge 0.000 2.790 2.790", "Ge -2.790 0.000 2.790", "Ge -2.790 2.790 0.000", "Ge 0.000 -2.790 -2.790", "Ge 2.790 0.000 -2.790", "Ge 2.790 -2.790 0.000"]}, "lattice_strain": {"method": "r²SCAN in VASP 6.6.1 (our patched build): the doped cell's stress, less the undoped cell's and corrected for the plane waves' cutoff and the forces left on its atoms, over the host's stiffness. This is the strain that would free the cell, to first order, averaged over the dopant's orientations. It includes the free carriers' own effect. The bands below are at the undoped lattice, and the gap's further change is the undoped host's under this strain, in r²SCAN.", "known_error": "Against measured lattices, for 17 dopants in Si, Ge, diamond, GaAs, GaSb and two oxides, the median error in the strain over the dopants' density was 0.25 Å³, or 9%, with every sign right, which passed our check. In those oxides, Nb's in SrTiO₃ was 1% too large, and Sn's in In₂O₃ 37% too small. It has no layered host.", "mean_linear_strain_percent": 0.312, "linear_strain_over_the_dopants'_density_ang3": 3.6, "gap's_further_change_eV": 0.014}, "bands": {"method": "Each method is a self-consistent run in VASP 6.6.1 (our patched build) on the structure above, with a Gaussian smearing of 0.08 eV and no spin–orbit coupling. Our own script unfolds its orbitals by projecting them on the host's Bloch states. A doped cell's band edge is where most of the weight of the host's edge state has gone, so the dopant's own states may lie in the gap beyond it. Where the dopant splits degenerate states, an edge or valley is the mean of those that fold onto one k-point of the cell. Changes are from the same cell with no dopant, and an edge's own shift is against the mean potential at the cores of the host's atoms beyond the dopant's neighbours. A share on an atom is that of the weight within all the atoms' spheres. Carriers count as free where over half of their orbital (or 35%, if that gives a whole number of them) lies on the host's few states nearest the edge, or nearly all on its nearest dozen, and the edge itself holds some. Two filled orbitals that share one such state evenly count as one. The plane waves reach 330 eV, with the PAW files Ge_GW, Si_GW and Sn_d. The array folds host states near the conduction edge onto each other, and the dopant's self-consistent potential mixes them. The scattering potential is the root-mean-square matrix element between those that first become nearly level, about 0.12 eV from the edge and 1.07 Å⁻¹ apart, times the cell's volume. Where a second band is nearly level at the same wavevector, the mean includes the element with it too, which may be zero by symmetry. In the Born approximation the rate of scattering between them goes as its square. It isn't a mobility, and says nothing of scattering between other states. It's left out where the dopant mixes them strongly with further levels.", "known_error": "For 11 isovalent dopants in tetrahedral hosts and In₂O₃, HSE06's change of gap, with the lattice free, always had the measured sign, and a median error of 0.02 eV, or 18% (15 to 34% in the meta-GGAs). It missed our check on the differences between one host's dopants. In our tests on F in ZnO and Al in Si, a cutoff of 620 eV with finer grids moved the meta-GGAs' change of gap, Fermi level and mass by at most 1%. For Al in 54 atoms of Si, a finer k-mesh moved HSE06's by 3%, 1% and under 1%. The array's shape matters. For 147 dopants in two shapes of cell, scaled to one concentration, r²SCAN's change of gap differed by a median of 0.012 eV (28% of it), and for one in ten by over 0.04 eV, or more than its own size.", "HSE06, a screened hybrid": {"k_mesh": "2×2×2, through Γ", "spin": "It was run without spin.", "outcome": "It gives no free carriers.", "undoped_gap_eV": 1.1, "gap_change_eV": -0.033, "conduction_edge": {"shift_eV": 0.004, "weight_kept_percent": 99, "on_the_dopant_percent": 2.2}, "valence_edge": {"shift_eV": 0.037, "weight_kept_percent": 98, "on_the_dopant_percent": 4.3}, "gap_between_the_cell's_filled_and_empty_bands_at_the_k_points_run_eV": 1.067, "next_valleys": [{"band": "conduction", "at": "L", "from_the_edge_when_undoped_eV": 0.43, "change_eV": 0.017}], "conduction_band_at_the_level_that_one_electron_for_each_dopant_would_reach": {"slope_over_the_undoped_band's": 1.0, "at_each_pair_of_k_points": [0.99, 1.0, 1.0, 1.0], "with_only_the_seven_nearest_put_down_to_the_array": 1.0, "with_the_array's_own_slowing": 1.0, "weight_kept_percent": 99, "on_the_dopant_percent": 2.1, "mostly_in_its_shell": "s", "on_the_replaced_atom_when_undoped_percent": 2.0}, "scattering_potential_for_electrons_eV_ang3": 5.0}, "r²SCAN, a meta-GGA": {"k_mesh": "6×6×6, through Γ", "spin": "It was run without spin.", "outcome": "It gives no free carriers.", "undoped_gap_eV": 0.774, "gap_change_eV": -0.033, "conduction_edge": {"shift_eV": 0.005, "weight_kept_percent": 99, "on_the_dopant_percent": 2.1}, "valence_edge": {"shift_eV": 0.038, "weight_kept_percent": 98, "on_the_dopant_percent": 4.3}, "gap_between_the_cell's_filled_and_empty_bands_at_the_k_points_run_eV": 0.74, "next_valleys": [{"band": "conduction", "at": "L", "from_the_edge_when_undoped_eV": 0.421, "change_eV": 0.015}], "conduction_band_at_the_level_that_one_electron_for_each_dopant_would_reach": {"slope_over_the_undoped_band's": 1.0, "at_each_pair_of_k_points": [0.99, 1.0, 1.0, 1.0], "with_only_the_seven_nearest_put_down_to_the_array": 1.0, "with_the_array's_own_slowing": 1.0, "weight_kept_percent": 99, "on_the_dopant_percent": 2.0, "mostly_in_its_shell": "s", "on_the_replaced_atom_when_undoped_percent": 2.0}, "scattering_potential_for_electrons_eV_ang3": 5.0}, "TASK, a meta-GGA made for band gaps": {"k_mesh": "6×6×6, through Γ", "spin": "It was run without spin.", "outcome": "It gives no free carriers.", "undoped_gap_eV": 1.105, "gap_change_eV": -0.038, "conduction_edge": {"shift_eV": 0.003, "weight_kept_percent": 99, "on_the_dopant_percent": 2.0}, "valence_edge": {"shift_eV": 0.042, "weight_kept_percent": 98, "on_the_dopant_percent": 4.3}, "gap_between_the_cell's_filled_and_empty_bands_at_the_k_points_run_eV": 1.066, "next_valleys": [{"band": "conduction", "at": "L", "from_the_edge_when_undoped_eV": 0.541, "change_eV": 0.014}], "conduction_band_at_the_level_that_one_electron_for_each_dopant_would_reach": {"slope_over_the_undoped_band's": 1.0, "at_each_pair_of_k_points": [0.99, 1.0, 1.0, 1.0], "with_only_the_seven_nearest_put_down_to_the_array": 1.0, "with_the_array's_own_slowing": 0.99, "weight_kept_percent": 99, "on_the_dopant_percent": 1.9, "mostly_in_its_shell": "s", "on_the_replaced_atom_when_undoped_percent": 2.0}, "scattering_potential_for_electrons_eV_ang3": 7.0}, "LAK, a meta-GGA made for gaps and bonding": {"k_mesh": "6×6×6, through Γ", "spin": "It was run without spin.", "outcome": "It gives no free carriers.", "undoped_gap_eV": 1.111, "gap_change_eV": -0.035, "conduction_edge": {"shift_eV": 0.005, "weight_kept_percent": 99, "on_the_dopant_percent": 2.2}, "valence_edge": {"shift_eV": 0.04, "weight_kept_percent": 98, "on_the_dopant_percent": 4.6}, "gap_between_the_cell's_filled_and_empty_bands_at_the_k_points_run_eV": 1.075, "next_valleys": [{"band": "conduction", "at": "L", "from_the_edge_when_undoped_eV": 0.451, "change_eV": 0.014}], "conduction_band_at_the_level_that_one_electron_for_each_dopant_would_reach": {"slope_over_the_undoped_band's": 1.0, "at_each_pair_of_k_points": [0.99, 1.0, 1.0, 1.0], "with_only_the_seven_nearest_put_down_to_the_array": 1.0, "with_the_array's_own_slowing": 0.99, "weight_kept_percent": 99, "on_the_dopant_percent": 2.0, "mostly_in_its_shell": "s", "on_the_replaced_atom_when_undoped_percent": 2.0}, "scattering_potential_for_electrons_eV_ang3": 5.0}, "agreement": "The methods agree on the number of free carriers. At the undoped lattice the gap narrows in HSE06, r²SCAN, TASK and LAK."}, "run_times": ["PBEsol relaxation of a doped cell in VASP, 6 runs (64 atoms): 188 to 416 s each on 8 vCPUs (AMD EPYC).", "r²SCAN relaxation of a doped cell in VASP (64 atoms): 266 s on 16 vCPUs (AMD EPYC).", "r²SCAN relaxation of a doped cell in VASP (64 atoms): 691 s on 32 vCPUs (AMD EPYC).", "r²SCAN relaxation of a doped cell in VASP (54 atoms): 481 s on 8 vCPUs (Intel Xeon).", "r²SCAN stress of the doped cell in VASP (54 atoms): 634 s on 16 vCPUs (AMD EPYC).", "r²SCAN stress of the undoped cell in VASP (54 atoms): 821 s on 16 vCPUs (AMD EPYC).", "r²SCAN bands of the doped cell in VASP (54 atoms): 1,117 s on 16 vCPUs (Intel Xeon).", "r²SCAN bands of the undoped cell in VASP (54 atoms): 1,345 s on 16 vCPUs (Intel Xeon).", "TASK bands of the doped cell in VASP (54 atoms): 598 s on 16 vCPUs (AMD EPYC).", "TASK bands of the undoped cell in VASP (54 atoms): 655 s on 16 vCPUs (Intel Xeon).", "LAK bands of the doped cell in VASP (54 atoms): 655 s on 16 vCPUs (AMD EPYC).", "LAK bands of the undoped cell in VASP (54 atoms): 825 s on 16 vCPUs (AMD EPYC).", "HSE06 bands of the doped cell in VASP (54 atoms): 859 s on 32 vCPUs (Intel Xeon).", "HSE06 bands of the undoped cell in VASP (54 atoms): 1,030 s on 32 vCPUs (Intel Xeon)."]}